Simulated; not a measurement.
{"material": "amorphous Ge₄₀S₃₄Se₂₆", "family": "selector and phase-change alloys", "design": {"base": "Ge", "second": "Se", "second_percent": 26, "third": "S", "third_percent": 34, "fourth": null, "fourth_percent": 0}, "nominal_atomic_percent": {"Ge": 40.0, "S": 34.0, "Se": 26.0}, "method": "One cell of this glass, which learned potentials quenched from the melt and DFT then relaxed. One cell's values scatter about the glass's. The melts were cooled under a load, which was chosen to bring six trial glasses near their measured densities. So fast a quench leaves more disorder than a real glass has, and the composition may really crystallise or unmix. VASP then calculated the cells in r²SCAN+rVV10 at one k-point, without spin. A cell counts as relaxed if no force is over 0.15 eV/Å. A learned potential proposes how the ions follow a strain or a field, and directions in which it slides are pinned. That can leave one cell's modulus a fifth too high. The moduli are Voigt's averages, an upper bound. Neighbours are counted within 0.4 Å of the sum of their covalent radii but not across four-membered rings, and their means are over the atoms. The mean bond length averages each kind of bond's median. The formation energy is from the elements' crystals and molecules, whose runs had their own cutoff and k-meshes, with no correction. The electrons' responses are plain r²SCAN's. The spectrum is of independent electrons on a finer mesh, with the empty bands raised by HSE06's shift. Tauc's line is fitted where α is 100,000 to 400,000 per cm. The index is at 1550 nm, from that spectrum alone. The index leaves out the defects' absorption, below the Tauc gap or under 0.25 eV in r²SCAN. A nearly gapless cell's index can be a fifth from the others'.", "check_against_measurements": {"summary": "Against measurements on chalcogenide films and glasses, this method's mean error, and its root-mean-square error in a change, were: density 3% low and 4% (32 cases, and 1 with no value); Young's modulus 14% low and 20% (32 cases); index 7% high and 11% (18 cases); dielectric constant κ 4% high and 24% (8 cases, and 2 with no value); Tauc gap 22% low and 29% (27 cases). Over amorphous materials of all sorts, they were 1% high and 2% for 50 bond lengths, and 1% high and 13% for 53 coordination numbers. Between like materials the Tauc gap did no better than predicting no change. There were too few cases to judge dielectric constant κ. No formation energy or thermal conductivity was compared.", "properties": {"density": {"bar": "met", "least_change_taken_as_resolved": "10%"}, "Young's modulus": {"bar": "missed, with an error in a change of 20%, against a bar of 13% and 44% for predicting no change", "least_change_taken_as_resolved": "22%"}, "refractive index": {"bar": "missed, with an error in a change of 11%, against a bar of 3.5% and 22% for predicting no change", "least_change_taken_as_resolved": "13%"}, "mean bond length": {"bar": "missed, with an error in a change of 2.7% among films, against a bar of 2% and 22% for predicting no change", "least_change_taken_as_resolved": "4%"}, "mean coordination number": {"bar": "missed, with an error in a change of 13% (15% among films), against a bar of 10% and 69% for predicting no change", "least_change_taken_as_resolved": "17%"}}, "failed": {"Tauc gap, between like materials": "an error in a change of 29%, against a bar of 9% and 24% for predicting no change"}}, "atoms_in_the_cell": {"Ge": 40, "S": 34, "Se": 26}, "density_g_per_cm3": 3.67, "youngs_modulus_gpa": 19.382, "mean_coordination": 2.72, "mean_bond_length_angstrom": 2.334, "formation_energy_ev_per_atom": -0.218, "bulk_modulus_gpa": 13.74, "shear_modulus_gpa": 7.662, "failures": [], "structure_from_the_learned_potential": {"cubic_cell_side_angstrom": 13.847, "positions_angstrom": {"Ge": [[11.63, 6.74, 11.023], [8.868, 3.091, 6.836], [13.636, 8.657, 12.896], [10.914, 12.06, 7.131], [8.846, 1.883, 10.328], [1.424, 6.865, 5.387], [11.83, 2.274, 12.101], [1.406, 2.082, 8.879], [10.578, 9.991, 0.109], [1.653, 0.773, 11.648], [4.095, 7.281, 2.946], [9.667, 7.816, 3.854], [8.562, 12.621, 12.122], [10.9, 11.617, 3.652], [3.688, 11.589, 10.613], [5.536, 10.37, 11.877], [4.51, 11.282, 2.84], [1.999, 0.696, 6.921], [3.17, 2.879, 4.223], [7.309, 6.251, 7.909], [1.183, 4.205, 3.311], [8.433, 4.764, 1.884], [4.349, 13.267, 8.709], [3.734, 4.204, 7.96], [1.148, 6.237, 1.786], [10.577, 0.989, 5.261], [5.864, 12.688, 0.663], [5.476, 6.104, 4.691], [2.95, 8.216, 11.705], [5.613, 9.207, 8.253], [5.051, 4.086, 1.208], [11.092, 6.637, 0.84], [7.682, 1.583, 13.769], [0.739, 6.671, 9.471], [7.682, 13.285, 7.961], [12.677, 9.347, 6.014], [9.595, 8.703, 7.913], [2.032, 13.534, 3.504], [7.171, 7.297, 11.044], [0.226, 1.277, 0.968]], "S": [[5.656, 0.696, 13.312], [9.616, 11.319, 5.474], [5.61, 6.628, 9.307], [2.887, 11.627, 4.32], [11.826, 0.22, 6.912], [0.765, 0.668, 5.077], [2.947, 9.549, 9.876], [10.339, 11.107, 12.097], [8.624, 5.654, 3.899], [12.751, 10.003, 0.558], [1.889, 7.937, 3.411], [3.149, 1.76, 10.296], [5.016, 8.292, 12.596], [1.798, 2.091, 13.445], [6.988, 0.957, 9.45], [13.424, 2.827, 2.467], [1.87, 9.125, 13.452], [3.796, 11.866, 0.808], [1.441, 4.175, 8.185], [0.61, 13.092, 1.864], [8.957, 13.698, 0.311], [2.386, 12.532, 7.681], [2.223, 6.205, 11.329], [6.969, 4.264, 6.867], [12.336, 0.608, 13.633], [12.838, 5.239, 9.87], [10.441, 0.599, 11.128], [9.639, 7.968, 13.637], [0.837, 8.602, 6.648], [11.721, 7.274, 2.811], [12.506, 10.699, 7.799], [10.337, 4.559, 0.73], [7.023, 11.009, 13.488], [5.101, 4.0, 3.694]], "Se": [[8.167, 0.858, 5.989], [13.021, 10.626, 4.03], [5.54, 9.188, 2.865], [4.019, 1.981, 6.391], [10.131, 3.158, 8.785], [10.991, 0.103, 3.156], [10.473, 3.337, 5.077], [3.535, 6.259, 6.389], [7.437, 8.225, 6.561], [9.44, 12.075, 8.936], [6.703, 5.888, 0.776], [1.838, 12.296, 12.005], [13.542, 1.131, 10.268], [13.724, 5.131, 5.122], [7.193, 9.748, 10.18], [7.953, 3.243, 12.054], [13.004, 6.32, 13.252], [3.626, 1.175, 2.649], [6.445, 12.689, 2.952], [3.483, 6.18, 0.876], [7.696, 2.499, 2.126], [13.185, 8.807, 10.614], [9.207, 6.55, 9.27], [5.958, 11.85, 7.218], [11.099, 7.549, 6.167], [9.411, 10.675, 2.065]]}}, "structure_relaxed_by_dft": {"cubic_cell_side_angstrom": 13.987, "positions_angstrom": {"Ge": [[11.611, 6.969, 11.073], [9.262, 3.302, 6.789], [13.681, 8.777, 13.079], [10.982, 11.921, 7.177], [9.184, 1.812, 10.342], [1.398, 6.84, 5.341], [11.914, 2.154, 12.296], [1.411, 2.326, 8.952], [10.566, 9.974, 0.181], [1.71, 0.924, 11.733], [4.177, 7.269, 3.225], [9.604, 7.671, 3.816], [8.65, 12.644, 12.222], [10.923, 11.578, 3.706], [3.655, 11.802, 10.756], [5.507, 10.555, 11.971], [4.593, 11.477, 3.009], [2.118, 0.964, 7.011], [3.367, 3.066, 4.29], [6.941, 6.552, 7.987], [1.284, 4.201, 3.247], [8.519, 4.628, 1.839], [4.432, 13.542, 8.924], [3.715, 4.582, 8.012], [1.294, 6.211, 1.674], [10.896, 0.789, 5.353], [5.914, 12.788, 0.683], [6.355, 5.979, 4.623], [2.866, 8.41, 11.887], [5.56, 9.739, 8.234], [5.095, 4.241, 1.152], [11.148, 6.642, 0.859], [7.831, 1.47, 13.818], [0.724, 6.873, 9.604], [7.908, 13.485, 7.953], [12.644, 9.198, 6.01], [9.547, 8.675, 7.991], [2.134, 13.862, 3.592], [7.071, 7.532, 11.08], [0.324, 1.26, 0.952]], "S": [[5.755, 0.626, 13.398], [9.642, 11.224, 5.527], [5.379, 6.968, 9.502], [2.979, 11.984, 4.474], [12.182, 13.729, 6.827], [0.893, 0.968, 5.146], [2.823, 9.772, 10.077], [10.298, 10.983, 12.247], [8.75, 5.251, 3.997], [12.738, 10.017, 0.669], [1.803, 7.897, 3.352], [3.184, 1.918, 10.358], [4.95, 8.509, 12.757], [1.822, 2.209, 13.562], [7.253, 0.971, 9.502], [13.673, 2.761, 2.487], [1.774, 9.251, 13.673], [3.87, 11.922, 0.929], [1.366, 4.426, 8.288], [0.755, 13.276, 1.952], [9.066, 13.701, 0.286], [2.468, 12.934, 7.825], [2.158, 6.385, 11.505], [6.487, 4.81, 6.733], [12.621, 0.479, 13.742], [12.858, 5.52, 9.899], [10.628, 0.424, 11.304], [9.626, 7.94, 13.868], [0.642, 8.448, 6.683], [11.711, 7.212, 2.89], [12.425, 10.403, 7.889], [10.472, 4.524, 0.766], [7.032, 11.116, 13.579], [5.356, 4.041, 3.63]], "Se": [[8.512, 0.785, 5.984], [13.04, 10.564, 4.11], [5.453, 9.371, 3.479], [4.141, 2.212, 6.515], [10.593, 2.913, 8.855], [11.079, 13.878, 3.187], [11.28, 3.045, 5.245], [3.553, 6.342, 6.197], [7.322, 8.543, 6.673], [9.528, 12.135, 8.989], [6.875, 5.977, 0.878], [1.943, 12.62, 12.245], [13.744, 1.266, 10.347], [13.924, 5.034, 5.055], [7.147, 10.032, 10.217], [8.235, 3.126, 12.136], [13.016, 6.44, 13.342], [3.753, 1.309, 2.697], [6.562, 12.879, 2.94], [3.628, 6.336, 0.878], [7.812, 2.38, 2.033], [13.24, 9.035, 10.816], [8.941, 6.501, 9.266], [6.023, 12.182, 7.253], [10.942, 7.477, 6.112], [9.397, 10.645, 2.139]]}}, "run_times": ["melt and quench on a learned NEP in LAMMPS, and an anneal on PET-MAD-S 1.6, 6 runs (100 atoms): 842 to 1,342 s each on 4 vCPUs (AMD EPYC, Intel Xeon).", "r²SCAN+rVV10 relaxation in VASP, 6 runs (100 atoms): 460 to 1,731 s each on 16 vCPUs (AMD EPYC, Intel Xeon).", "r²SCAN response to a field in VASP, 4 runs (100 atoms): 2,198 to 3,121 s each on 16 vCPUs (AMD EPYC).", "r²SCAN+rVV10 force constants in VASP, 4 runs (100 atoms): 432 to 621 s each on 16 vCPUs (AMD EPYC, Intel Xeon).", "r²SCAN+rVV10 elastic constants in VASP, 6 runs (100 atoms): 660 to 1,200 s each on 16 vCPUs (AMD EPYC, Intel Xeon).", "HSE06 levels in VASP, 4 runs (100 atoms): 195 to 243 s each on 16 vCPUs (AMD EPYC, Intel Xeon).", "r²SCAN optical spectrum in VASP, 4 runs (100 atoms): 324 to 712 s each on 16 vCPUs (AMD EPYC, Intel Xeon)."]}